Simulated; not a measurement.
{"formula": "Bi12SnO20", "space_group": "I23", "property": "point defect", "of": {"defect": "Sn vacancy"}, "method": {"name": "HSE06 supercell at one k-point, with the atoms held where r²SCAN left them after a search in PBEsol, and corrected for its size", "program": "VASP 6.6.1, with our DFT code for the band gap and the permittivities, and pydefect 0.10.1 for the correction", "known_error": "This sort of defect wasn't checked systematically, but donors' levels deeper than 0.1 eV were 0.3 eV from measured ones on average, and anion vacancies' 0.5 eV."}, "notes": ["Only the nearest neighbours are listed, so longer bonds may be left out.", "In such a compound of Bi, HSE06's gap may be too wide as well as too narrow, and the levels' depths err with it.", "The remaining notes are on the crystal's structure and ground state.", "With spin–orbit coupling a gap in r²SCAN is usually too narrow, so it needn't be nearer the real one than the gap without."], "caution": "Some of these results are doubtful; see the notes after them.", "structure": {"cell": {"a": 10.26}, "sites": [["Bi", "24f", 0.0153, 0.1767, 0.3198], ["Sn", "2a", 0, 0, 0], ["O", "8c", 0.1888, 0.1888, 0.1888], ["O", "8c", 0.3894, 0.3894, 0.3894], ["O", "24f", 0.0119, 0.3661, 0.7455]], "relaxed_in": "r²SCAN", "starting_structure": "a calculated one from the Materials Cloud three-dimensional crystals database, as copied in the data set Massive Atomic Diversity"}, "values": {"host_band_gap_eV": 3.52, "stable_charges": null, "transition_levels": [{"charges": "+3/+2", "above_valence_band_eV": null, "below_conduction_band_eV": null}, {"charges": "+2/+1", "above_valence_band_eV": null, "below_conduction_band_eV": null}, {"charges": "+1/-4", "above_valence_band_eV": 1.44, "below_conduction_band_eV": 2.08}]}, "ground_state": {"method": "r²SCAN", "program": "our DFT code", "energy_above_hull_meV_per_atom": 16, "magnetic_order": "none"}, "notes_on_the_results": {"notes": ["Charges from +4 to −4 were calculated, in a supercell of 66 atoms whose images lie 10.3 Å apart. There, at one mean-value k-point, away from Γ, VASP relaxed 54 defect structures with PBEsol, and then, with r²SCAN, the best at each charge that the defect held. A relaxation stops, often at its first step in the second functional, once it is predicted to gain under 4 meV more in the first or 8 meV in the second, and that gain is counted. One that runs out of steps may have up to 50 meV left. The size correction (after Kumagai and Oba) uses a static permittivity of 39.", "VASP then ran HSE06 on nine of the defect's structures and on the perfect cell, with the atoms held. Those are the states that were stable in r²SCAN or might become so, and the hybrid hasn't tested any other charge. The valence-band top is the perfect cell's highest level, moved by r²SCAN's step from its k-point to the true top, and the gap of 3.5 eV is HSE06's by our DFT code. These values leave out spin–orbit coupling, which narrows the ground state's gap by 0.28 eV.", "The study in r²SCAN has these doubts. The closed shell at a charge of +2 came out unstable beside a stable open one, from whose structure it wasn't started. So a lower form or spin of it may have been missed, and its energy and levels aren't settled. The hybrid ran only on its structures, so a level beside a charge of +2 isn't settled here either.", "A hybrid can put a charge's structures and spins in another order than r²SCAN does, and tends to favour bonds between anions. So any other one that r²SCAN had relaxed was to be repeated too, if by r²SCAN's differences of energy it would come within 0.2 eV of being stable in HSE06, within 0.5 eV at a charge that HSE06 hadn't yet run, or within 0.8 eV where it has more such bonds than r²SCAN's choice. That added two runs, at a charge of +3 and 0, but none of them changes the stable states. Two further states at a charge of +4 were left out, since r²SCAN holds their carriers only loosely. One of them may be stable all the same.", "As the Fermi level rises through the gap, the defect's charge seems to go from +3 to +2, then +1, then −4. (+3/+2) isn't settled, and came out 0.98 eV above the valence-band top and 2.53 eV below the conduction-band bottom. (+2/+1) isn't settled, and came out 1.11 eV above the valence-band top and 2.41 eV below the conduction-band bottom. (+1/−4) lies 1.44 eV above the valence-band top and 2.08 eV below the conduction-band bottom. It takes more than one electron at once (negative U), and there the charge 0 lies 0.01 eV higher, −1 lies 0.03 eV higher, −2 lies 0.65 eV higher and −3 lies 0.78 eV higher.", "Counting from the valence-band top, the study from r²SCAN's energies, in the same gap, has (+3/+1) at 1.12 eV; (+1/−4) at 1.31 eV. Not all of that study's levels are settled.", "At a charge of −4, its 4 nearest O (at first 1.97 Å away) move about 0.6 Å outwards. At a charge of +1, with one unpaired electron and 94% of the atoms' spin on three O, one O atom nearby moves 1.8 Å, into the empty site, and then has 2 O at 1.37 Å. At a charge of +2, one O atom nearby moves 1.7 Å, into the empty site, and then has 2 O at 1.44 to 1.47 Å, while one other O atom moves 1.6 Å towards the site, and 4 atoms have between them formed 3 O–O bonds of 1.44 to 1.47 Å. At a charge of +3, with one unpaired electron and 90% of the atoms' spin on two O, one O atom nearby moves 2.1 Å, into the empty site, and then has 1 O at 1.29 Å, while one other O atom moves 1.8 Å, and 4 atoms have between them formed 2 O–O bonds of 1.29 Å.", "At a charge of +3, HSE06 leaves a force of 1.6 eV/Å, net of any in the perfect cell, on an atom, so that state might gain up to some tenths of an eV by relaxing.", "At a charge of +4 and +2 at least one starting structure didn't settle, or rearranged the whole cell, and is left out. At a charge of −2 or above, the vacancy's holes can bond the anions around it in many ways. So further starting structures brought those anions together, or moved one towards the empty site. The most promising new structures, if any, were also relaxed in r²SCAN, and count where it finds them clearly lower. A still lower one isn't ruled out.", "The remaining notes are on the crystal's structure and ground state.", "The ground state's band edges weren't searched for again with spin–orbit coupling, so its gap with that may be too wide.", "Without spin–orbit coupling, a wide gap in r²SCAN of an oxide of Bi is typically within about 10% of the measured edge of absorption."]}, "run_times": {"this_property": ["Our DFT code, r²SCAN single point (33 atoms, 5×5×5 k-mesh): 16 s on 16 vCPUs (AMD EPYC).", "Our DFT code, HSE06 single point with band energies (33 atoms, 3×3×3 k-mesh, bands at 1 k-point): 96 s on 16 vCPUs (AMD EPYC).", "Our DFT code, r²SCAN single point with band energies (33 atoms, 32 k-points, bands at 4 k-points): 24 s on 4 vCPUs (AMD EPYC).", "Our DFT code, r²SCAN DFPT Γ-point phonons, permittivity and Born charges with their ground state (33 atoms, 3×3×3 k-mesh, further k-points of its own for the field's response): 2.4 min on 16 vCPUs (AMD EPYC).", "pydefect, finite-size charge corrections, 73 runs: 2 to 6 s each on 4 vCPUs, summing to 2.8 min.", "Its runs, timed or not, include those on the perfect crystal, and the semilocal search for the defect's structures."]}}